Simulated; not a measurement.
{"film": "Ir", "face": "Ir(111)", "precursor": "IrCl(CO)3", "co_reactants": ["H2O"], "about": "A calculated cycle of thermal atomic layer deposition (ALD), in growth on one face of the film itself, so it says nothing of nucleation on another material. Its values are calculated, and use a measurement only where they say so. The precursor and the process may never have been tried, and volatility wasn't calculated. * marks an adsorbed species, (g) a gas and (s) a solid. Formulas show which atoms are joined, and no multiple bonds.", "caveat": "In rev-vdW-DF2's tests of this slab with Cl, CO and an adatom, a finer k-mesh than the energies' moved an energy of adsorption by up to 0.02 eV (1.0%), a wider cell (where the site was the same) by 0.05 eV (2.3%), and more held layers by 0.06 eV (2.9%), where the percentages are of those energies' mean size.", "series": ["Thermal ALD on Ir(111) with H2O, in which the metal's precursor changes", "Thermal ALD on Ir(111) from IrCl(CO)3, in which the co-reactant changes", "Thermal ALD from IrCl(CO)3 and H2O, in which the film or its face changes"], "conditions": "IrCl(CO)3 at 10 Pa for 2 s, then H2O at 100 Pa for 10 s, each followed by 5 s in vacuum.", "method": {"slab": "The slab was cut from the crystal at rev-vdW-DF2's lattice (a = 3.859 Å), and is 11.1 Å thick, with its lowest 67% of atoms held.", "dft": "Plane-wave PAW DFT in our DFT code. Each adsorbed fragment and each step was calculated alone on a slab about 11 to 14 Å wide. Learned potentials proposed poses and paths, and rev-vdW-DF2 gave the structures and the adsorbates' harmonic vibrations. r²SCAN+rVV10, optB88-vdW and RPBE are single points on those. optB88-vdW is close kin to rev-vdW-DF2, so their agreement shows little. RPBE has no dispersion, and can leave a molecule unbound on those structures, which acts as a false barrier to its landing, so its kinetics means little for bulky precursors.", "network": "The steps were listed by rule: the loss of each ligand, the scissions of small fragments, chosen transfers of H and of ligands, and the ways to volatile products. A step outside that list may be faster. A metal complex or silane that any of our cycles doses is taken only in the pose in which it lands, even where a step makes it on the face. Some have a form that is lower by 0.2 to about 2 eV, so such a step can be far too slow. No step here joins C* to C2*, which can matter. ", "rates": "Harmonic transition-state theory, on the adsorbates' own modes less a saddle's lowest, with those under 50 cm⁻¹ raised to that, and ideal gases with their full entropy. There's no tunnelling, and equivalent paths count once. Diffusion and a molecule's landing in its adsorbed state are assumed to have no barrier. An atom joins or leaves a solid, with no barrier, as a bare adatom. On a flat face a lone one usually lies well above the solid, so the last ligand may leave more easily at a real step or island. A metal atom can also do so with one of the face's O, as at a kink, and in a further run with one halogen. Either can give etching, which may or may not be real. Where DFT's layers of a compound film's own elements, or of Al or Zn, gather into islands, atoms also pass straight between those and the solids, which can speed etching as well as growth, though a step's values are a lone adatom's. Other atoms first have to leave theirs.", "simulation": "Our own mean-field rate equations, with 15 sites a nm² and nothing fitted to measurements, ran from the clean face for up to 100 cycles. Residues can go on building up for thousands, so even a growth that isn't marked as still changing may later fall, or stop. By-products never return, one with a metal, Si or B but no C or H leaves no faster than its vapour pressure in that functional allows (where it isn't also a reactant, and the calculated solids and 100 Pa of O2 can make it up; RPBE's is often many powers of ten above the others', and can give false etching), and the face keeps its structure. In a cycle, residues stay on top and block the face, and a solid that their chemical potentials favour is only noted. The precursor was also run by itself, on the steps that all its cycles on this face share, and once more with its metal's carbides, nitrides, oxides and phosphides free to grow and one atomic layer of the film within reach. Any carbon of its own can also become graphite, with no barrier, in a third such run, and in no other. In those three its own O, and its N except on a nitride, are crowded as its other fragments are. No other solid has a surface of its own, so the model can miss the growth of an oxide that ends a real window. The cycles ended sooner only where they repeated exactly, or were very slow to integrate. Any others are marked as still changing if their deposit varied by over 5% plus 0.005 atoms a nm² in the last 30, unless they swing. A swing's mean can depend on the time steps. Bare foreign adatoms that are under 1e-20 a site name no solid, unless the face also holds islands of them, or bare carbon chains. A gas whose solids weren't calculated is assumed to have another halide's vapour pressure: IrCl3 takes IrI3's. In rev-vdW-DF2 at 300 °C, 37 pairs of one metal's like chlorides, bromides and iodides, of which at least one was under 100 Pa, differed by a mean 0.8 powers of ten (6% of the free energy of vaporisation), and Mo's and Rh's fluorides by up to 4.", "crowding": "A fragment's binding weakens as in DFT's layers of it, or of one with the same two or more atoms other than H, and steeply beyond the densest, which a small cell can make too sharp for a large ligand. Any other, and NH3, is raised by the layer's spreading pressure times its van der Waals footprint, and if it's volatile by at most its binding. Any attraction in DFT's layers is left out, unless single atoms gather into islands. A gas with a calculated vapour pressure counts as volatile above 1e-4 Pa, a sharp switch that can itself start or stop the growth. Only this cycle's own layers lend their curves, so another cycle on this face may crowd the same fragment differently. A molecule that may lie on top of the layer takes almost no room, so one that evaporates slowly can pile up past a layer. A metal complex's saddle is raised as its reactants are, and any other by the mean of its two sides. There are no hydrogen bonds between unlike species, so NH3 and H2O are hindered too much. In 5678 of our rev-vdW-DF2 calculations of a fragment or a saddle in a layer of another, made after this rule was chosen, the mean rise was 0.52 eV, and 0.80 eV by this rule, whose mean error was 0.50 eV (77% of the rises' mean size). 40% of those layers were of O, CO, Cl or F, and 75% on pure metals. A full layer can jam, since a step's products need their whole size in it, which can give a false lack of growth. Growth can be very sensitive to those sizes: making one residue 7% smaller cut one cycle's a hundredfold, and giving fragments that differ only in H their own sizes, in place of one, moved some onsets by over 200 K, in several functionals alike. The model also assumes that H crowds only H, that bare metal atoms crowd only each other, that a co-reactant's own O, N, halogen, Si, B, Al or Zn species crowd only each other (but for O beside a halide or oxide precursor), and that all the rest crowd each other. In DFT's layers those groups do crowd each other. The assumption stands in for a real layer's defects and for reactions on top of it, so the groups' amounts can add up to more than a real face holds. One further run has a single group."}, "checks_against_measurements": ["This model missed our pass mark against published processes (70% of each outcome right, and temperatures within 50 K, better than guessing their median and 75% in order). So did an earlier version, whose cases guided its changes. It ran at its own doses, on flat faces, and is fitted to no case, but wasn't built blind to any. Growth counted, self-limited or not, at any temperature that the paper tried, unless one foreign solid stayed favoured. The figures are rev-vdW-DF2's. Its new cases are too few for a pass. Of 6 processes that grew the metal, it grew it in 3, but all of those are just old cases with one more dose. In 6 that grew an oxide or a nitride, it grew no metal, but nothing else either. For 7 precursors, its temperatures of decomposition were a mean 219 K from the published ones (42% of the absolute temperature; +162 K with its sign), or 120 K (23%; +40 K) if their carbon can become graphite, against 85 K for guessing their median. Many of the published ones are only upper bounds, and one is disputed. On the old cases, which are no test of the changes, it grew the metal in 19 of the 24 that did (RPBE in 4, and rev-vdW-DF2 in 2 if every adsorbate crowds every other), and wrongly in 3 of the 11 that didn't. It was off by 78 K (16%; +58 K) in 18 lowest reported temperatures of growth, against 47 K for guessing, and by 267 K (50%; +255 K) in 8 of decomposition, or 126 K (24%; +37 K) with graphite, against 86 K. Temperatures outside 50 to 650 °C count as those ends, and without graphite 9 of the 15 precursors didn't decompose below 650 °C. Most of the processes that grew the metal burn the ligands of Ru, Rh or Ir, and none confirms the model's growth from a chloride, or of a silicide or an aluminide.", "Against the tabulated enthalpies of 26 whole reactions of 12 precursors (halides, carbonyls and RuO₄), for each molecule of precursor, the mean absolute error was 1.57 eV (47% of the mean size) in rev-vdW-DF2, 1.59 (47%) in r²SCAN+rVV10, 1.94 (57%) in optB88-vdW and 1.76 (52%) in RPBE. Every one was too far uphill in every method, so the methods' spread doesn't show this error. VASP repeated three of them in all but RPBE, and was a further 0.05 to 0.36 eV uphill (2% to 13% of the error). In rev-vdW-DF2, 93 differences between them of over 0.3 eV (5.1 on average) were 15% off, and 95% had the right sign. So rev-vdW-DF2 missed our pass mark (0.5 eV and 15%). For 3 that burn two precursors' ligands, the mean absolute error was 5.53 eV (8.9% of the mean size) in rev-vdW-DF2, 4.46 (7.1%) in r²SCAN+rVV10, 5.67 (9.1%) in optB88-vdW and 4.88 (7.8%) in RPBE. So rev-vdW-DF2 missed our pass mark (the same).", "Against 15 barriers of small molecules on Ru, Rh, Ir and NiAl, derived from measurements (three are those of functionals that match molecular beams, one of them RPBE), the mean absolute error was 0.41 eV (46% of the mean size) in rev-vdW-DF2, 0.50 (55%) in r²SCAN+rVV10, 0.35 (39%) in optB88-vdW and 0.16 (18%) in RPBE. On average rev-vdW-DF2 put the 7 from the gas 0.56 eV (77%) too low, the 5 splittings on the surface 0.29 eV (31%) too low and the 3 recombinations 0.28 eV (22%) too high. In rev-vdW-DF2, 29 differences between them of over 0.2 eV (0.87 on average) were 58% off, and 86% had the right sign. So rev-vdW-DF2 missed our pass mark (0.2 eV and 25%, with differences under 50% off and 85% right in sign). RPBE met it. Trends between faces are barely tested. No measured case had a halogen, a precursor or a large ligand, or was on Mo or a silicide.", "Against 9 binding energies of H, O and small molecules on Ru, Rh and Ir, derived from measurements, the mean absolute error was 0.33 eV (29% of the mean size) in rev-vdW-DF2, 0.49 (43%) in r²SCAN+rVV10, 0.33 (29%) in optB88-vdW and 0.29 (25%) in RPBE. In rev-vdW-DF2, all of them were too strong. RPBE's error is mostly that of NH₃ and two alkanes, which it binds too weakly or not at all. In rev-vdW-DF2, 7 differences between them of over 0.2 eV (0.61 on average) were 25% off, and 100% had the right sign. So rev-vdW-DF2 missed our pass mark (0.2 eV and 25%, with differences under 50% off and 85% right in sign). Trends between faces are barely tested. No measured case had a halogen, a precursor or a large ligand, or was on Mo or a compound."], "this_network": {"fragments": 46, "steps": {"with a saddle": 70, "with an estimated top": 2, "dropped, since a fragment of theirs falls apart by itself": 1}, "layers": 11}, "how_steps_are_given": "Each functional's list is the reaction energy and the barrier (electronic, in eV), and log10 of the rate constant per second at 200, 300 and 400 °C. All are for the bare face, and count from reactants that lie apart, so crowding changes them. A rate is the constant times each reactant's coverage, and a landing's is for one site at its dose's pressure. The bonds and the prefactor are rev-vdW-DF2's, and the prefactor goes with the electronic barrier at 300 °C. The lists of fastest steps rank only scissions, chosen transfers and desorption, and not additions or most other reverse steps, which may be faster.", "cycle": {"simulation": "rev-vdW-DF2's at 200 °C", "outcome": "unlimited growth", "its last cycle's balance for each Ir atom, to two figures, without traces but with side reactions, which an endless supply of gas can make huge": "IrCl(CO)3(g) + 0.097 H2O(g) → Ir(s) + 0.097 CO2(g) + 0.4 Cl2(g) + 2.9 CO(g) + 0.19 HCl(g)", "doubt": "For its gases to leave at 200 °C, the model's crowding has to weaken their binding: Cl2's by at least 2.0 eV. On a real face they may stay, or react in another way.", "route": "One closed route along that cycle's net flows, for one unit of Ir. Others run beside it, so its net reaction needn't be the balance. On balance this route takes up no H2O.", "net": {"reaction": "IrCl(CO)3(g) → Ir(s) + 1/2 Cl2(g) + 3 CO(g)", "electronic energy, and free energy at 200, 300 and 400 °C with each gas at 1 bar, in eV": {"rev-vdW-DF2": [2.79, 1.04, 0.71, 0.38], "r²SCAN+rVV10": [2.98, 1.23, 0.9, 0.57], "optB88-vdW": [2.81, 1.06, 0.72, 0.4], "RPBE": [2.94, 1.19, 0.85, 0.53]}, "agreement": "The functionals agree on the sign at 300 °C, where they differ by up to 0.19 eV, or 24% of its mean size.", "by_other_methods": {"about": "Enthalpy at 298 K, partly from measurement. The gases and the solid's free atoms are in each method, in Gaussians, with rev-vdW-DF2's vibrations. The atoms condense by their elements' measured enthalpies of sublimation (CRC Handbook, 2000), and a compound forms from its elements in rev-vdW-DF2. It has no spin–orbit coupling, whose lowering of a heavy atom would put deposition further downhill. No rate or simulation uses it. Against the tabulated enthalpies of 12 reductions of gaseous halides and oxides by H₂, the mean absolute error was 0.46 eV (20% of the mean size) in ωB97M-V, 0.55 (23%) in ωB97M(2) and 0.35 (15%) in CCSD(T). So ωB97M-V missed our pass mark (0.5 eV and 15%). On the 26 reactions by which the slabs' methods were checked, the mean absolute error was 0.72 eV (21% of the mean size) in ωB97M-V, 0.85 (25%) in ωB97M(2) and 0.32 (9.4%) in CCSD(T). On the 3 that burn ligands, the mean absolute error was 1.68 eV (2.7% of the mean size) in ωB97M-V, 1.68 (2.7%) in ωB97M(2) and 0.32 (2.1%) in CCSD(T) (on the 1 that gave a value). No scored case had Rh or Ir.", "enthalpy_at_25_°C_eV": {"CCSD(T)": 2.27, "ωB97M-V": 2.01, "ωB97M(2)": 2.8}}}, "doses": [{"dose": "IrCl(CO)3", "sum": "IrCl(CO)3(g) → Ir(s) + 1/2 Cl2(g) + 3 CO(g)", "steps": [{"step": "IrCl(CO)3(g) → IrCl(CO)3*", "rev-vdW-DF2": [-3.33, 0.0, 3.7, 3.6, 3.6], "r²SCAN+rVV10": [-3.95, 0.0, 3.7, 3.6, 3.6], "optB88-vdW": [-3.24, 0.0, 3.7, 3.6, 3.6], "RPBE": [-1.56, 0.0, 3.7, 3.6, 3.6]}, {"step": "IrCl(CO)3* → IrCl(CO)2* + CO*, with no saddle by assumption", "note": "Many starts of IrCl(CO)3* fell apart as they relaxed on the learned potential PET-MAD, so the simulation lets it split and rejoin with no saddle, beside any path that has one. DFT didn't test that.", "reaction_energy_eV": {"rev-vdW-DF2": -0.59, "r²SCAN+rVV10": -0.6, "optB88-vdW": -0.61, "RPBE": -0.77}}, {"step": "IrCl(CO)2* → IrCl(CO)* + CO*", "rev-vdW-DF2": [-0.39, 0.41, 8.8, 9.6, 10.1], "r²SCAN+rVV10": [-0.48, 0.4, 9.0, 9.7, 10.2], "optB88-vdW": [-0.37, 0.41, 8.9, 9.6, 10.2], "RPBE": [-0.35, 0.41, 8.9, 9.6, 10.2], "bonds_at_the_saddle": "Ir–C 3.17 Å", "log10_prefactor": 13.2}, {"step": "IrCl(CO)* → IrCl* + CO*", "rev-vdW-DF2": [-0.28, 0.41, 9.0, 9.8, 10.3], "r²SCAN+rVV10": [-0.27, 0.46, 8.5, 9.4, 10.0], "optB88-vdW": [-0.31, 0.37, 9.4, 10.1, 10.6], "RPBE": [-0.58, 0.18, 11.5, 11.8, 12.0], "bonds_at_the_saddle": "Ir–C 2.63 Å", "log10_prefactor": 13.4}, {"step": "IrCl* → Ir* + Cl*", "rev-vdW-DF2": [0.87, 1.1, 0.7, 2.8, 4.2], "r²SCAN+rVV10": [0.85, 1.14, 0.4, 2.5, 4.0], "optB88-vdW": [0.91, 1.09, 0.9, 2.9, 4.3], "RPBE": [1.25, 1.41, -2.5, 0.1, 2.0], "bonds_at_the_saddle": "Ir–Cl 3.48 Å", "log10_prefactor": 12.5}, {"step": "CO* → CO(g)", "times": "3", "rev-vdW-DF2": [2.18, 2.18, -6.5, -2.7, 0.0], "r²SCAN+rVV10": [2.43, 2.43, -9.2, -4.8, -1.8], "optB88-vdW": [2.13, 2.13, -6.0, -2.3, 0.4], "RPBE": [1.8, 1.8, -2.5, 0.7, 2.9], "log10_prefactor": 16.5}, {"step": "2 Cl* → Cl2(g)", "times": "1/2", "note": "No minimum was found for Cl2*, whose pieces stand for it.", "rev-vdW-DF2": [3.61, 3.61, -22.0, -15.5, -10.9], "r²SCAN+rVV10": [4.18, 4.18, -28.1, -20.5, -15.2], "optB88-vdW": [3.5, 3.5, -20.9, -14.6, -10.1], "RPBE": [2.54, 2.54, -10.6, -6.1, -2.9], "log10_prefactor": 16.2}, {"step": "Ir* → Ir(s)", "reaction_energy_eV": {"rev-vdW-DF2": -1.83, "r²SCAN+rVV10": -1.93, "optB88-vdW": -1.73, "RPBE": -1.72}}]}]}, "competing_reactions": {"fastest_steps_of_each_reactant_and_ligand": {"IrCl(CO)3*": [{"step": "IrCl(CO)3* → IrCl(CO)2* + CO*", "rev-vdW-DF2": [-0.59, 0.02, 12.4, 12.5, 12.5], "r²SCAN+rVV10": [-0.6, 0.02, 12.4, 12.4, 12.5], "optB88-vdW": [-0.61, 0.03, 12.4, 12.4, 12.4], "RPBE": [-0.77, 0.02, 12.4, 12.5, 12.5], "bonds_at_the_saddle": "Ir–C 2.74 Å", "log10_prefactor": 12.7}, {"step": "IrCl(CO)3* → Ir(CO)3* + Cl*", "rev-vdW-DF2": [-0.18, 0.13, 11.3, 11.5, 11.7], "r²SCAN+rVV10": [-0.14, 0.19, 10.6, 11.0, 11.2], "optB88-vdW": [-0.15, 0.15, 11.1, 11.3, 11.5], "RPBE": [-0.35, 0.11, 11.5, 11.7, 11.8], "bonds_at_the_saddle": "Ir–Cl 2.79 Å", "log10_prefactor": 12.7}, {"step": "IrCl(CO)3* + H* → Ir(CO)3* + HCl*", "rev-vdW-DF2": [1.0, 1.1, 2.3, 4.2, 5.6], "r²SCAN+rVV10": [1.22, 1.29, 0.2, 2.6, 4.2], "optB88-vdW": [0.96, 1.11, 2.1, 4.1, 5.6], "RPBE": [0.6, 0.95, 3.9, 5.6, 6.8], "bonds_at_the_saddle": "Ir–Cl 3.61 Å, Cl–H 1.36 Å", "log10_prefactor": 13.9}, {"step": "IrCl(CO)3* → IrCl(CO)3(g)", "rev-vdW-DF2": [3.33, 3.33, -16.6, -10.5, -6.3], "r²SCAN+rVV10": [3.95, 3.95, -23.2, -16.0, -11.0], "optB88-vdW": [3.24, 3.24, -15.6, -9.7, -5.6], "RPBE": [1.56, 1.56, 2.3, 5.0, 6.9], "log10_prefactor": 18.7}], "H2O*": [{"step": "H2O* → H2O(g)", "rev-vdW-DF2": [0.53, 0.53, 10.0, 10.8, 11.3], "r²SCAN+rVV10": [0.7, 0.7, 8.2, 9.3, 10.1], "optB88-vdW": [0.52, 0.52, 10.1, 10.9, 11.4], "RPBE": [0.08, 0.08, 13.0, 13.1, 13.1], "log10_prefactor": 15.5}, {"step": "H2O* + O* → 2 OH*", "rev-vdW-DF2": [0.49, 0.49, 6.8, 7.7, 8.4], "r²SCAN+rVV10": [0.47, 0.47, 7.0, 7.9, 8.5], "optB88-vdW": [0.48, 0.48, 6.8, 7.8, 8.4], "RPBE": [0.58, 0.58, 5.8, 6.9, 7.7], "bonds_at_the_saddle": "O–H 1.23 Å, H–O 1.20 Å", "log10_prefactor": 12.0}, {"step": "H2O* → OH* + H*", "rev-vdW-DF2": [0.23, 0.79, 5.2, 6.3, 7.1], "r²SCAN+rVV10": [0.18, 0.86, 4.5, 5.7, 6.6], "optB88-vdW": [0.23, 0.81, 5.0, 6.2, 7.0], "RPBE": [0.38, 0.87, 4.4, 5.7, 6.6], "bonds_at_the_saddle": "O–H 1.48 Å", "log10_prefactor": 13.3}], "CO*": [{"step": "CO* → CO(g)", "values": "as above"}, {"step": "CO* → C* + O*", "rev-vdW-DF2": [1.25, 3.12, -20.5, -14.8, -10.8], "r²SCAN+rVV10": [1.18, 3.24, -21.8, -15.9, -11.8], "optB88-vdW": [1.36, 3.23, -21.7, -15.8, -11.7], "RPBE": [1.66, 3.49, -24.5, -18.1, -13.6], "bonds_at_the_saddle": "C–O 1.82 Å", "log10_prefactor": 12.6}]}, "the_precursor_alone": {"about": "One dose and purge of the precursor on the clean face at 400 °C, in rev-vdW-DF2's simulation.", "gases_given_off_less_taken_up_per_nm2": {"CO(g)": 6700, "IrCl(CO)3(g)": -2200, "Cl2(g)": 1100, "Cl(g)": 0.019}, "left_on_each_nm2": {"Cl*": 7.8}, "doubt": "For its gases to leave at 400 °C, the model's crowding has to weaken their binding: Cl2's by at least 1.3 eV. On a real face they may stay, or react in another way.", "one_of_its_routes": "IrCl(CO)3(g) → Ir(s) + 1/2 Cl2(g) + 3 CO(g)", "steps": [{"step": "IrCl(CO)3(g) → IrCl(CO)3*", "values": "as above"}, {"step": "IrCl(CO)3* → IrCl(CO)2* + CO*, with no saddle by assumption", "values": "as above"}, {"step": "IrCl(CO)2* → IrCl(CO)* + CO*", "values": "as above"}, {"step": "IrCl(CO)* → IrCl* + CO*", "values": "as above"}, {"step": "IrCl* → Ir* + Cl*", "values": "as above"}, {"step": "CO* → CO(g)", "times": "3", "values": "as above"}, {"step": "2 Cl* → Cl2(g)", "times": "1/2", "values": "as above"}, {"step": "Ir* → Ir(s)", "values": "as above"}]}, "by_thermodynamics": {"about": "Each reactant's most favourable overall reaction by itself or with the film, whatever its rate, among the calculated solids and this network's gases, by rev-vdW-DF2's free energy at 300 °C.", "IrCl(CO)3": {"reaction": "IrCl(CO)3(g) → Ir(s) + 3/2 C(s) + 3/2 CO2(g) + 1/2 Cl2(g)", "electronic energy, and free energy at 200, 300 and 400 °C with each gas at 1 bar, in eV": {"rev-vdW-DF2": [-1.01, -1.26, -1.31, -1.36], "r²SCAN+rVV10": [-1.0, -1.25, -1.3, -1.35], "optB88-vdW": [-0.83, -1.08, -1.13, -1.18], "RPBE": [-0.26, -0.51, -0.56, -0.61]}, "agreement": "The functionals agree on the sign at 300 °C, where they differ by up to 0.75 eV, or 70% of its mean size."}, "H2O": "none"}, "decomposition_in_the_gas": {"method": "Single points in Gaussian bases in our DFT code, on PBE0-D3(BJ) structures, for the single steps that a search with the learned potential OrbMol-v2 found likeliest. Saddles have transition-state theory's rates, and bonds that break without one a ceiling, from rejoining at every collision. The rates are for 10 Pa of the vapour in 100 Pa of N2, and are forward ones alone, so less is lost where the products rejoin. Surfaces, chains and routes of several steps aren't counted, and can be far faster. Against 5 measured rates of silanes' and aluminium alkyls' eliminations at high pressure, the rates were off by a mean factor of 18.1 in ωB97M-V, 19.8 in PBE0-D3(BJ) and 86.0 in r²SCAN-D4. As free-energy barriers, in ωB97M-V, 8 differences between them of over 0.2 eV (0.68 on average) were 29% off, and 100% had the right sign. So ωB97M-V missed our pass mark (tenfold, with differences under 50% off and 85% right in sign). No transition metal's rate was checked, nor the slowing at low pressure. These rates aren't in the simulation.", "IrCl(CO)3": {"fastest_at_400_°C": "IrCl(CO)3 → IrCl(CO)2 + CO", "log10 of a ceiling on the calculated channels' forward rate per second at 200, 300 and 400 °C": {"ωB97M-V": [0.7, 2.7, 3.9], "PBE0-D3(BJ)": [-0.1, 2.1, 3.5], "r²SCAN-D4": [0.0, 2.2, 3.6], "ωB97M(2)": [0.2, 2.4, 3.7], "CCSD(T)": [1.0, 2.9, 4.1]}}, "H2O": {"fastest_at_400_°C": "H2O → OH + H", "log10 of a ceiling on the calculated channels' forward rate per second at 200, 300 and 400 °C": {"ωB97M-V": [-45.4, -36.0, -29.4], "PBE0-D3(BJ)": [-44.1, -35.0, -28.5], "r²SCAN-D4": [-44.1, -34.9, -28.5], "ωB97M(2)": [-45.7, -36.3, -29.6], "CCSD(T)": [-45.7, -36.3, -29.6]}}}}, "simulated_growth": {"about": "Simulated every 25 °C. Growth is the metal's atoms a nm² in the last cycle, and counts from 0.15. It's unlimited, as in chemical vapour deposition, if it's over 30 or if a dose of the precursor by itself still deposits over a quarter as much after 200 to 1,900 s of it, on the shared steps, which lack any traps or routes that this cycle's add. That deposit may then still be changing, by tenfold or more. What one reactant deposits otherwise is named at about that share, and etching is a net loss of the metal. Such rates assume an endless supply of gas. Self-limited growth needn't be saturated, since the cycle may clear the residues that stop a reactant by itself. A window is where growth is self-limited, the metal's share of the deposit is within 9 at.% of the film's, the precursor doesn't go on depositing with its residues, and no foreign solid is named. One is named only if it's favoured at the end of every dose (in unlimited growth, of the precursor's), among the elements and the incomplete set of compounds, nearly all binary, that were calculated. The face also has to hold over one atom a nm² of each of its foreign elements, even if only in whole ligands, so a solid may be favoured within a window too. Of several, the one that gains most for each of its atoms is named, though another may be more stable. All four functionals put every checked deposition from a halide, a carbonyl or RuO4 too far uphill, by about half of its enthalpy's mean size, so a lack of growth, or etching, may be false even where they agree.", "doubt": "The precursor's carbon has no sink in the model's main runs, so any that stays shuts the face, and limits the growth by assumption. A lack of deposition by the precursor alone, or a window's upper end, is therefore no sign that it's stable. In the other limit, if its carbon can also become graphite with no barrier, which may be too easy, the precursor alone first goes on depositing at 200 °C in rev-vdW-DF2. Only bare C atoms and chains become graphite, so any other fragments can jam the face, and delay that by over 100 K. IrCl3 (which is assumed to be as volatile as IrI3) leaves as fast as its vapour pressure in the model allows at 525 to 600 °C in rev-vdW-DF2; 575 to 650 °C in r²SCAN+rVV10; 550 to 650 °C in optB88-vdW. That rate is an upper bound, and the pressure can be several powers of ten off, so any etching, onset or end of growth there is unsure. Growth counts as self-limited at 275 to 300 °C in r²SCAN+rVV10; 250 °C in optB88-vdW, though it's unlimited at a lower temperature. Only thresholds tell the two apart, so it may still rise in step with the dose. At 200 to 225 °C in rev-vdW-DF2; 250 to 275 °C in r²SCAN+rVV10; 200 to 225 °C in optB88-vdW the face grows under a layer of IrCl3*, whose volatility is assumed and whose size is rough, so that growth may be false.", "rev-vdW-DF2": {"outcomes": {"50 to 175 °C": "no growth of Ir", "200 to 650 °C": "unlimited growth"}, "°C": [100, 150, 200, 250, 300, 350, 400], "Ir in a cycle": [0, 0.0098, 0.28, 11, 46, 350, 2200], "Ir from the precursor alone, with no sink for its carbon": [0.019, 0, 0.16, 3.2, 39, 340, 2200], "Ir from the precursor alone, if its residues can form solids, and its carbon graphite, with no barrier": [0.019, 0, 0.16, 3.2, 39, 340, 2200], "still_changing_in_the_last_cycle": "100 °C", "earlier_cycles_that_did_grow_where_the_last_doesn't,_if_ten_or_more": {"100 °C": 18}, "C left in broken ligands by its first dose": [0, 0, 0, 0, 0, 0, 0], "at_175_°C_where_the_cycles_give_no_growth": {"left_on_each_nm2": {"IrCl3*": 3.4, "Cl*": 0.1}, "most_limiting_step": "IrCl* → Ir* + Cl*, in the dose and purge of H2O. Its barrier on the bare face is 1.10 eV. Made ten times faster both ways, it raises the growth a few cycles later from 0.052 to 0.14, the most of 8 tried that pile up no residue. Over the last 20 of 200 more cycles the mean growth is 0.14 with that haste, and 0.052 without. It makes a bare adatom, which real growth may not need."}}, "r²SCAN+rVV10": {"outcomes": {"50 to 225 °C": "no growth of Ir", "250 °C": "unlimited growth", "275 to 300 °C": "self-limited growth", "325 to 650 °C": "unlimited growth"}, "°C": [100, 150, 200, 250, 300, 350, 400], "Ir in a cycle": [0.017, 0, 0.015, 0.33, 12, 33, 200], "Ir from the precursor alone, with no sink for its carbon": [0.021, 0, 0.0072, 0.16, 2.5, 26, 190], "Ir from the precursor alone, if its residues can form solids, and its carbon graphite, with no barrier": [0.021, 0, 0.0072, 0.16, 2.5, 26, 190], "earlier_cycles_that_did_grow_where_the_last_doesn't,_if_ten_or_more": {"125 °C": 10}, "C left in broken ligands by its first dose": [0, 0, 0, 0, 0, 0, 0], "at_225_°C_where_the_cycles_give_no_growth": {"left_on_each_nm2": {"IrCl3*": 3.4, "Cl*": 0.11}, "most_limiting_step": "Cl* + OH* → HCl* + O*, in the dose and purge of H2O. Its barrier on the bare face is 1.11 eV. Made ten times faster both ways, it raises the growth a few cycles later from 0.065 to 0.25, the most of 14 tried that pile up no residue. Over the last 20 of 200 more cycles the mean growth is 0.25 with that haste, and 0.065 without."}}, "optB88-vdW": {"outcomes": {"50 to 175 °C": "no growth of Ir", "200 to 225 °C": "unlimited growth", "250 °C": "self-limited growth", "275 to 650 °C": "unlimited growth"}, "°C": [100, 150, 200, 250, 300, 350, 400], "Ir in a cycle": [0, 0.0088, 0.27, 11, 41, 310, 2000], "Ir from the precursor alone, with no sink for its carbon": [0.029, 0, 0.14, 2.8, 34, 300, 2000], "Ir from the precursor alone, if its residues can form solids, and its carbon graphite, with no barrier": [0.029, 0, 0.14, 2.8, 34, 300, 2000], "earlier_cycles_that_did_grow_where_the_last_doesn't,_if_ten_or_more": {"100 °C": 19}, "C left in broken ligands by its first dose": [0, 0, 0, 0, 0, 0, 0], "at_175_°C_where_the_cycles_give_no_growth": {"left_on_each_nm2": {"IrCl3*": 3.4, "Cl*": 0.1}, "most_limiting_step": "IrCl* → Ir* + Cl*, in the dose and purge of H2O. Its barrier on the bare face is 1.09 eV. Made ten times faster both ways, it raises the growth a few cycles later from 0.049 to 0.13, the most of 9 tried that pile up no residue. Over the last 20 of 200 more cycles the mean growth is 0.13 with that haste, and 0.049 without. It makes a bare adatom, which real growth may not need."}}, "RPBE": {"outcomes": {"50 to 175 °C": "no growth of Ir", "200 to 650 °C": "unlimited growth"}, "°C": [100, 150, 200, 250, 300, 350, 400], "Ir in a cycle": [0, 0.0068, 0.39, 5.2, 19, 120, 700], "Ir from the precursor alone, with no sink for its carbon": [0, 0, 0.13, 2.8, 19, 120, 700], "Ir from the precursor alone, if its residues can form solids, and its carbon graphite, with no barrier": [0, 0, 0.13, 2.8, 19, 120, 700], "C left in broken ligands by its first dose": [0, 0, 0, 0, 0, 0, 0], "at_175_°C_where_the_cycles_give_no_growth": {"left_on_each_nm2": {"IrCl*": 5.4, "IrCl2*": 0.065}, "most_limiting_step": "IrCl* → Ir* + Cl*, in the dose and purge of H2O. Its barrier on the bare face is 1.41 eV. Made ten times faster both ways, it raises the growth a few cycles later from 0.057 to 0.5, the most of 7 tried that pile up no residue. Over the last 20 of 200 more cycles the mean growth is 0.5 with that haste, and 0.057 without. It makes a bare adatom, which real growth may not need."}}, "rev-vdW-DF2, if every adsorbate crowds every other": {"50 to 175 °C": "no growth of Ir", "200 to 650 °C": "unlimited growth"}, "rev-vdW-DF2, if a metal atom can join or leave the film with one halogen, as at a kink": {"50 to 75 °C": "no growth of Ir", "100 to 650 °C": "unlimited growth"}}, "one_simulated_cycle": {"about": "Cycle 3 of rev-vdW-DF2's simulation at 200 °C, on each nm². Only the largest amounts are given.", "doses": [{"dose": "IrCl(CO)3", "gases_given_off_less_taken_up": {"CO(g)": 0.8, "IrCl(CO)3(g)": -0.28, "Cl2(g)": 0.09, "CO2(g)": 0.027}, "left_after_its_purge": {"IrCl3*": 3.3, "Cl*": 0.18}}, {"dose": "H2O", "gases_given_off_less_taken_up": {"HCl(g)": 0.053, "H2O(g)": -0.027, "Cl2(g)": 0.021}, "left_after_its_purge": {"IrCl3*": 3.2, "Cl*": 0.44}}]}, "simulated_window_up_to_400_°C": {"rev-vdW-DF2": "none", "r²SCAN+rVV10": "275 to 300 °C", "optB88-vdW": "250 °C", "RPBE": "none", "agreement": "The functionals disagree on whether there is one.", "rev-vdW-DF2, if every adsorbate crowds every other": "none", "rev-vdW-DF2, if a metal atom can join or leave the film with one halogen, as at a kink": "none", "what the precursor's own deposition leaves of each window if its carbon can also become graphite with no barrier": {"r²SCAN+rVV10": "275 to 300 °C", "optB88-vdW": "250 °C"}}}